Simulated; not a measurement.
{"formula": "HgTe", "space_group": "F-43m", "property": "the elastic constants, and the bulk, shear and Young's moduli", "method": {"name": "small strains, starting from the crystal as relaxed in vdW-DF-cx", "program": "VASP 6.6.1", "run_in": "vdW-DF-cx", "as_run": ["VASP strained the relaxed crystal, in vdW-DF-cx."], "in_general": "The cell is strained slightly along each independent direction, its atoms are relaxed, and the elastic constants are read from the stresses, in the ground state's own method and magnetic order. The moduli are Hill's means for a dense polycrystal at 0 K. They say how a perfect crystal gives at first, and nothing of when it yields or breaks. Our DFT code, VASP or ABINIT gives the forces and stresses, and our own scripts fit the constants to them. Outside our DFT code they also relax the atoms, and they correct VASP's stress for its cutoff."}, "notes": ["VASP strained the relaxed crystal, in vdW-DF-cx."], "structure": {"cell": {"a": 6.538}, "sites": [["Hg", "4a", 0, 0, 0], ["Te", "4c", 0.25, 0.25, 0.25]], "relaxed_in": "vdW-DF-cx", "starting_structure": "a measured one from the Crystallography Open Database"}, "values": {"bulk_modulus_in_GPa": 40, "shear_modulus_in_GPa": 12, "Young's_modulus_in_GPa": 33}, "notes_on_the_results": {"notes": ["Elastic constants in GPa (atoms relaxed under strains of about 2%): C₁₁ = 49.1, C₁₂ = 35.9, C₄₄ = 18.4.", "A polycrystal, by Hill's mean: bulk modulus 40.3 GPa, shear modulus 12.2 GPa, Young's modulus 33.3 GPa, Poisson's ratio 0.36."]}, "run_times": {"this_calculation": ["The learned potential PET-OMat, finite-difference Hessian to precondition DFT's relaxation, 2 runs (2 atoms): 10 to 11 s each on 4 vCPUs (AMD EPYC).", "VASP, vdW-DF-cx relaxation in a fixed cell for the elastic constants, 2 runs (2 atoms, 18×18×18 k-mesh, 3 steps): 7.5 to 7.7 min each on 16 vCPUs (Intel Xeon).", "Together these used 4.1 vCPU-hours."]}}